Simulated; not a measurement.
{"formula": "LiTa3Ir4Sb4", "space_group": "I-42m", "property": "relaxed structure and formation energy", "method": {"name": "r²SCAN", "program": "dft", "known_error": "On compounds other than oxides and halides in our tests, it missed measured formation enthalpies by 0.06 eV per atom and volumes by 1.6% on average. Its competing phases and elements may have used any of our builds. Put on one zero, their energies agreed within 0.13 meV per atom in nine of ten, but about one magnetic run in fifty ended in another state."}, "notes": ["A learned potential took the relaxation's first steps, and DFT finished it. No distortion of lower symmetry was looked for, except any that an order of spins or orbitals brings, so the crystal may be unstable against one.", "The values with spin–orbit coupling rest on a further run, with no atom moved. All the others leave it out.", "The hull is built from a list of measured and predicted phases of these elements, in the same method. Most of those were relaxed by a learned potential and then loosely by DFT, which in a few left the potential's cell as it was.", "In our tests the cohesive energies of 22 transition metals missed by 0.4 eV per atom on average, and a compound carries its elements' errors in proportion.", "A label such as Ta1 counts that element's sites, in the structure's order.", "The formation energy is relative to bcc Li, bcc Ta, fcc Ir and rhombohedral Sb.", "Our list of phases has no other structure of this formula, so none was compared."], "caution": "Some of these results are doubtful; see the notes after them.", "structure": {"cell": {"a": 6.209, "c": 12.307}, "sites": [["Li", "2a", 0, 0, 0], ["Ta", "2b", 0, 0, 0.5], ["Ta", "4d", 0, 0.5, 0.25], ["Ir", "8i", 0.2335, 0.2335, 0.3684], ["Sb", "4c", 0, 0.5, 0], ["Sb", "4e", 0, 0, 0.2357]], "relaxed_in": "r²SCAN", "before_relaxation": {"source": "a calculated one from the Open Quantum Materials Database", "space_group": "I-42m", "cell": {"a": 6.244, "c": 12.381}, "sites": [["Li", "2a", 0, 0, 0], ["Ta", "2b", 0, 0, 0.5], ["Ta", "4d", 0, 0.5, 0.25], ["Ir", "8i", 0.2336, 0.2336, 0.3685], ["Sb", "4c", 0, 0.5, 0], ["Sb", "4e", 0, 0, 0.2355]]}}, "values": {"formation_energy_eV_per_atom": -0.653, "energy_above_hull_meV_per_atom": 0, "cohesive_energy_eV_per_atom": 6.0, "band_gap_eV": 0.91, "gap_is_direct": false, "least_direct_gap_eV": 1.37, "density_g_per_cm3": 12.64, "volume_Å3_per_atom": 19.77, "magnetic_order": "none", "formation_energy_with_spin_orbit_eV_per_atom": -0.646, "band_gap_with_spin_orbit_eV": 0.85, "least_direct_gap_with_spin_orbit_eV": 1.25, "dimensions_of_bonding": 3, "is_polar": false, "nearest_neighbours_Å": {"Ta–Ir": 2.61, "Ir–Sb": 2.62, "Li–Ir": 2.85}, "neighbours": {"Li": "4 Ir at 2.85 Å and 6 Sb (2 at 2.90 and 4 at 3.10 Å)", "Ta1": "4 Ir at 2.61 Å and 6 Sb (4 at 3.10 and 2 at 3.25 Å)", "Ta2": "4 Ir at 2.64 Å and 6 Sb (2 at 3.08 and 4 at 3.11 Å)", "Ir": "3 Ta (1 at 2.61 and 2 at 2.64 Å), 4 Sb (1 at 2.62, 1 at 2.67 and 2 at 2.73 Å) and 1 Li at 2.85 Å", "Sb1": "4 Ir at 2.73 Å, 4 Ta (2 at 3.08 and 2 at 3.10 Å) and 2 Li at 3.10 Å", "Sb2": "4 Ir (2 at 2.62 and 2 at 2.67 Å), 1 Li at 2.90 Å and 5 Ta (4 at 3.11 and 1 at 3.25 Å)"}, "lowest_mixture_of_other_formulas": [{"formula": "Ta4Ir5Sb5", "space_group": "I-4", "share_of_atoms": 0.838, "formation_energy_eV_per_atom": -0.583, "structure_is_from": "OQMD"}, {"formula": "Li3Sb", "space_group": "P6_3/mmc", "share_of_atoms": 0.111, "formation_energy_eV_per_atom": -0.742, "structure_is_from": "the Materials Project"}, {"formula": "TaIr3", "space_group": "Pm-3m", "share_of_atoms": 0.043, "formation_energy_eV_per_atom": -0.751, "structure_is_from": "the Materials Project"}, {"formula": "IrSb3", "space_group": "Im-3", "share_of_atoms": 0.009, "formation_energy_eV_per_atom": -0.403, "structure_is_from": "the Materials Project"}], "energy_above_that_mixture_meV_per_atom": -46}, "notes_on_the_results": {"notes": ["The relaxed crystal is itself among the listed phases, one from OQMD.", "No moments survive from a start with parallel spins.", "The band gap is indirect, from the zone-boundary point k = (0.5, 0.5, 0) to the zone-boundary point k = (0, 0, 1). The least direct gap lies at Γ. Here k is in the reciprocal axes of the conventional cell.", "Without spin–orbit coupling, a narrow gap in r²SCAN of a compound of Sb, Te, Hg or Tl can be too wide as well as too narrow."]}, "run_times": {"relaxation_and_ground_state": ["The learned potential PET-MAD, first guess at the structure, which DFT may not use (12 atoms): 8 s on 4 vCPUs (AMD EPYC).", "r²SCAN single point, 3 runs (12 atoms): from 10 s (75 k-points) to 20 s (36 k-points, spin-polarised) on 4 vCPUs (Intel Xeon), summing to 43 s.", "r²SCAN relaxation (12 atoms, 75 k-points, 5 steps): 22 s on 4 vCPUs (Intel Xeon).", "r²SCAN single point with band energies, 3 runs (12 atoms, 5×5×5 k-mesh): from 14 s (bands at 10 k-points) to 38 s (bands at 61 k-points) on 4 vCPUs (Intel Xeon), summing to 74 s.", "r²SCAN+SOC single point with band energies (12 atoms, 75 k-points, bands at 9 k-points): 12 s on 16 vCPUs (AMD EPYC).", "Together these used 13 vCPU-minutes."]}}